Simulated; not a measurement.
{"formula": "Cd2GeSiP4", "space_group": "I-4", "property": "point defect", "of": {"defect": "P vacancy"}, "method": {"name": "DD-RSH-CAM supercell at one k-point, with the atoms held where r²SCAN left them after a search in PBEsol, and corrected for its size", "program": "VASP 6.6.1, with our DFT code for the band gap and the permittivities, and pydefect 0.10.1 for the correction", "known_error": "Seven anion vacancies' levels were 0.2 eV from measured ones on average."}, "notes": ["Charges from +3 to −3 were calculated, in a supercell of 48 atoms whose images lie 10.5 Å apart. There, at one mean-value k-point, away from Γ, VASP relaxed 20 defect structures with PBEsol, and then, with r²SCAN, the best at each charge that the defect held. A relaxation stops, often at its first step in the second functional, once it is predicted to gain under 4 meV more in the first or 8 meV in the second, and that gain is counted. One that runs out of steps may have up to 50 meV left. The size correction (after Kumagai and Oba) uses a static permittivity of 12.5 to 12.8 by axis.", "Only the nearest neighbours are listed, so longer bonds may be left out.", "The remaining notes are on the crystal's structure and ground state.", "The gap in r²SCAN is typically 20 to 30% too narrow, by our tests."], "caution": "Some of these results are doubtful; see the notes after them.", "structure": {"cell": {"a": 5.728, "c": 10.65}, "sites": [["Cd", "2a", 0, 0, 0], ["Cd", "2c", 0, 0.5, 0.25], ["Ge", "2b", 0, 0, 0.5], ["Si", "2d", 0, 0.5, 0.75], ["P", "8g", 0.2101, 0.2561, 0.628]], "relaxed_in": "r²SCAN", "starting_structure": "a calculated one from the Open Quantum Materials Database"}, "values": {"host_band_gap_eV": 2.09, "stable_charges": [3, 1, 0, -1, -2], "further_charges_may_be_stable": true, "transition_levels": [{"charges": "+3/+1", "above_valence_band_eV": 0.06, "below_conduction_band_eV": 2.03}, {"charges": "+1/0", "above_valence_band_eV": 0.85, "below_conduction_band_eV": 1.24}, {"charges": "0/-1", "above_valence_band_eV": 0.88, "below_conduction_band_eV": 1.21}, {"charges": "-1/-2", "above_valence_band_eV": 1.98, "below_conduction_band_eV": 0.11}]}, "ground_state": {"method": "r²SCAN", "program": "our DFT code", "energy_above_hull_meV_per_atom": 0, "magnetic_order": "none"}, "notes_on_the_results": {"notes": ["VASP then ran DD-RSH-CAM on seven of the defect's structures and on the perfect cell, with the atoms held. Those are the states that were stable in r²SCAN or might become so, and the hybrid hasn't tested any other charge. The valence-band top is the perfect cell's highest level, moved by r²SCAN's step from its k-point to the true top, and the gap of 2.1 eV is DD-RSH-CAM's by our DFT code. DD-RSH-CAM's share of exact exchange falls from 100% at short range to 10% at long range, which is the inverse of the crystal's electronic permittivity, and is half way between at 0.4 Å.", "As the Fermi level rises through the gap, the defect's charge goes from +3 to +1, then 0, then −1, then −2. (+3/+1) lies 0.06 eV above the valence-band top and 2.03 eV below the conduction-band bottom. It takes more than one electron at once, but there the charge +2 lies 0.02 eV higher, so near that a negative U isn't shown. (+1/0) lies 0.85 eV above the valence-band top and 1.24 eV below the conduction-band bottom. (0/−1) lies 0.88 eV above the valence-band top and 1.21 eV below the conduction-band bottom. (−1/−2) lies 1.98 eV above the valence-band top and 0.11 eV below the conduction-band bottom.", "Counting from the valence-band top, the study from r²SCAN's energies, in HSE06's gap of 2.1 eV, has (+1/0) at 0.81 eV; (0/−1) at 0.87 eV; (−1/−2) at 1.90 eV. That puts (+1/0) 1.27 eV, (0/−1) 1.22 eV and (−1/−2) 0.18 eV below HSE06's conduction-band bottom.", "At a charge of +3, its nearest Si (at first 2.26 Å away) moves about 0.55 Å outwards, its nearest Ge (at first 2.34 Å away) moves about 0.55 Å outwards, and its 2 nearest Cd (at first 2.57 Å away) move about 0.4 Å outwards. At a charge of +1, its nearest Si (at first 2.26 Å away) moves about 0.4 Å outwards, its nearest Ge (at first 2.34 Å away) moves about 0.35 Å inwards, and its 2 nearest Cd (at first 2.57 Å away) move about 0.25 Å outwards. At a charge of 0, with one unpaired electron and 35% of the atoms' spin on one Si, its nearest Si (at first 2.26 Å away) moves by under 0.05 Å on average, its nearest Ge (at first 2.34 Å away) moves about 0.35 Å inwards, and its 2 nearest Cd (at first 2.57 Å away) move about 0.2 Å outwards. At a charge of −1, one Cd atom nearby moves 1.3 Å towards the site, and then has 1 Si at 2.71 Å, 2 P at 2.77 Å, 1 Ge at 2.94 Å and 2 Cd at 3.58 Å. At a charge of −2, with one unpaired electron and 35% of the atoms' spin on two Cd, one Cd atom nearby moves 1.3 Å towards the site, and then has 1 Si at 2.71 Å, 2 P at 2.78 to 2.92 Å, 1 Cd at 2.93 Å and 1 Ge at 2.94 Å.", "That near the valence-band top, and at so high a charge, (+3/+1) may not lie in the gap at all, given the error of the correction for the cell's size. That near the conduction-band bottom, and at so high a charge, (−1/−2) may not lie in the gap at all, given the error of the correction for the cell's size.", "The charge 0 is stable by only 0.02 eV, which is within this method's error, so it may not be stable at all."]}, "run_times": {"this_property": ["Our DFT code, r²SCAN DFPT permittivity and Born charges with their ground state (8 atoms, 5×5×5 k-mesh, further k-points of its own for the field's response): 2.2 min on 4 vCPUs (Intel Xeon Platinum 8488C).", "Our DFT code, RPA@r²SCAN dielectric matrix at one q-point with its ground state (8 atoms, 4 k-points, 729 empty bands, 150 eV screening cutoff): 15 s on 16 vCPUs (AMD EPYC).", "Our DFT code, DD-RSH-CAM single point (8 atoms, 4×4×4 k-mesh): 51 s on 16 vCPUs (AMD EPYC).", "Our DFT code, DD-RSH-CAM's screened stand-in single point with band energies (8 atoms, 4×4×4 k-mesh, bands at 1 k-point): 60 s on 16 vCPUs (AMD EPYC).", "Our DFT code, r²SCAN single point (8 atoms, 4×4×4 k-mesh): 10 s on 4 vCPUs (AMD EPYC).", "Our DFT code, HSE06 single point with band energies (8 atoms, 4×4×4 k-mesh, bands at 1 k-point): 28 s on 16 vCPUs (AMD EPYC).", "Our DFT code, r²SCAN single point with band energies (8 atoms, 5×5×5 k-mesh, bands at 4 k-points): 7 s on 4 vCPUs (AMD EPYC).", "Our DFT code, r²SCAN DFPT Γ-point phonons, permittivity and Born charges with their ground state (8 atoms, 5×5×5 k-mesh, further k-points of its own for the field's response): 30 s on 16 vCPUs (AMD EPYC).", "pydefect, finite-size charge corrections, 29 runs: 2 to 3 s each on 4 vCPUs, summing to 62 s.", "Its runs, timed or not, include those on the perfect crystal, and the semilocal search for the defect's structures."]}}